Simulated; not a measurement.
{"formula": "InGaCr2O6", "space_group": "R3", "property": "orbital make-up of the electronic states", "method": {"name": "r²SCAN+U (U = 1 eV on Cr), with Löwdin's projections of the states", "program": "our DFT code", "known_error": "In our tests on eleven compounds of Cr to Ni, VASP's U, which acts on other orbitals than our DFT code's, gave the d states 1 to 9 points more of the valence edge, in one made the lowest empty state another band's, and moved the d states' centre up by up to 0.4 eV and the anion's p down by up to 0.6 in the five where those were compared, while another choice of orbitals often changes a share by 10 to 60% of itself."}, "notes": ["Our DFT code projects the states on free atoms' orbitals, made orthogonal by Löwdin's method, and our own script averages over energy, so counts and shares are approximate.", "A shell's centre is the mean energy of the middle 80% of its filled states, over all its element's atoms, and its marks are the means around their 10% and 90% points. Its count includes its share of the bonds, so a formally empty shell has one too.", "What a shell has below the lowest energy that is counted, as in the 2s bands of N, O and F, is left out, so its count can be short.", "Energies are from the valence-band top, and states are counted down to −12 eV, or −17 for In 5s and Ga 4s. A shell may have gaps between its marks, so its centre is a mean and needn't be a level. Weight in a distant band can pull a mark far out, and the centre too.", "The U lowers the filled states of the shell that it acts on and raises the empty ones, so these figures depend on its size.", "The shares of the highest filled and the lowest empty state are means over any states that are degenerate with them. Those within 0.3 eV can differ, since a flatter band nearby can outweigh that state.", "The rest of the states lies in shells that aren't named, such as most elements' outer s, or in no orbital, as between the atoms. Most metals' empty p shells aren't projected on, so their neighbours' counts and shares take in part of that weight.", "These states are calculated without spin–orbit coupling, which would split In 5p.", "The remaining notes are on the crystal's structure and ground state.", "In our tests on oxides, the gap in r²SCAN with a U missed measured ones by 0.5 eV on average, and was about as often too wide as too narrow.", "r²SCAN+U can choose the wrong magnetic order, or give one to a crystal that really has none."], "structure": {"cell": {"a": 5.128, "c": 13.698}, "sites": [["In", "3a", 0, 0, 0], ["Ga", "3a", 0, 0, 0.4921], ["Cr", "3a", 0, 0, 0.2863], ["Cr", "3a", 0, 0, 0.7895], ["O", "9b", 0.0066, 0.3151, 0.8813], ["O", "9b", 0.0314, 0.7266, 0.3865]], "relaxed_in": "r²SCAN+U (U = 1 eV on Cr)", "starting_structure": "a calculated one from the Alexandria database"}, "values": {"filled_shells": {"In 5s": {"electrons_per_atom": 0.5, "centre_eV": -5.65, "lower_mark_eV": -7.3, "upper_mark_eV": -1.8}, "In 5p": {"electrons_per_atom": 0.7, "centre_eV": -4.23, "lower_mark_eV": -6.0, "upper_mark_eV": -1.7}, "Ga 4s": {"electrons_per_atom": 0.5, "centre_eV": -6.26, "lower_mark_eV": -7.4, "upper_mark_eV": -2.4}, "Ga 4p": {"electrons_per_atom": 0.7, "centre_eV": -4.44, "lower_mark_eV": -5.9, "upper_mark_eV": -1.9}, "Cr 3d": {"electrons_per_atom": 4.1, "centre_eV": -2.18, "lower_mark_eV": -5.3, "upper_mark_eV": -0.3}, "O 2p": {"electrons_per_atom": 5.0, "centre_eV": -3.35, "lower_mark_eV": -5.8, "upper_mark_eV": -1.4}}, "shares_within_0.3_eV_of_the_valence_band_top_percent": {"Cr 3d": 56, "O 2p": 39, "In 5p": 1, "Ga 4p": 1, "the rest": 3}, "shares_within_0.3_eV_of_the_conduction_band_bottom_percent": {"Cr 3d": 72, "O 2p": 13, "In 5s": 1, "Ga 4p": 1, "Ga 4s": 1, "the rest": 13}, "shares_of_the_highest_filled_state_percent": {"Cr 3d": 53, "O 2p": 44, "In 5p": 1, "the rest": 2}, "shares_of_the_lowest_empty_state_percent": {"Cr 3d": 76, "O 2p": 9, "Ga 4p": 1, "In 5p": 1, "the rest": 13}, "other_spins_edge_below_the_valence_band_top_eV": 1.26, "other_spins_edge_above_the_conduction_band_bottom_eV": 0.22, "top_and_bottom_have_opposite_spins": false}, "ground_state": {"method": "r²SCAN+U", "program": "our DFT code", "energy_above_hull_meV_per_atom": 45, "magnetic_order": "ferromagnetic"}, "run_times": {"this_property": ["Our DFT code, r²SCAN+U single point with density of states (10 atoms, 6×6×6 k-mesh, 13×13×13 k-mesh for the density of states, spin-polarised): 47 s on 16 vCPUs (AMD EPYC)."]}}